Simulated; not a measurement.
{"title": "AsH₃(g) → AsH₂* + H*, at the two atoms of one dimer (bare Ga and bare P) on GaP(001)-2×4 with mixed dimers", "sort": "dissociative adsorption", "process": "epitaxy on GaP from the vapour, or its doping, pretreatment or contamination", "equation": "AsH₃(g) → AsH₂* + H*", "surface": "GaP(001)-2×4 with mixed dimers: one Ga–P dimer on a whole layer of paired Ga atoms. It is clean. The site is the two atoms of one dimer (Ga and P), which are bare. In the equation, * marks a group on the surface.", "molecules": ["arsine"], "series": [{"series": "dissociative adsorption, as the crystal changes (reaction: AsH₃(g) → AsH₂* + H*; face: (001)-2×4 with mixed dimers; cover of the other sites: none; site: the two atoms of one dimer)", "what_changes": "the crystal", "here": "GaP, at the two atoms of one dimer (bare Ga and bare P)"}, {"series": "dissociative adsorption, as the reaction changes (crystal: GaP; face: (001)-2×4 with mixed dimers; cover of the other sites: none; at the two atoms of one dimer (bare Ga and bare P))", "what_changes": "the reaction", "here": "AsH₃(g) → AsH₂* + H*"}, {"series": "dissociative adsorption, as the face changes (reaction: AsH₃(g) → AsH₂* + H*; crystal: GaP; cover of the other sites: none)", "what_changes": "the face", "here": "(001)-2×4 with mixed dimers, at the two atoms of one dimer (bare Ga and bare P)"}], "method": {"slab": "The slab has 7 atomic layers, and was built at the bulk's r²SCAN+rVV10 lattice constants. Its lowest two layers are held, as is the underside's ending of H on three dangling bonds in four. The top's reconstruction and cover were chosen, and weren't tested against others. For this record DFT relaxed all but the 56 held atoms of the slab's 124 (Ga₅₀P₅₀H₂₄), in a periodic cell of 15.38 by 15.38 Å at 90° (2.36 nm²) that is 25 Å high.", "dft": "Plane-wave PAW DFT in our DFT code, with a cutoff of 510 eV (around which the plane waves fade out), the single k-point (0.25, 0.25), Gaussian smearing of 0.02 eV and a dipole correction. Each gas is one molecule in a box, at the same cutoff. Structures were converged on r²SCAN+rVV10's own forces, to 0.03 eV/Å unless a doubt says otherwise, by our optimiser, in which a learned potential only chooses the next point. Each energy is then a single point with a search for lower electronic states, magnetic ones included. The values in HSE06-D3(BJ), rev-vdW-DF2, RPBE and ωB97M-V are such single points on r²SCAN+rVV10's structures, and not those methods' own minima or saddles. RPBE has no dispersion term, so can put a state that dispersion binds, as it does a large adsorbed molecule, far too high.", "search": "Paths were searched with the potential PET-MAD (PET-MAD-S 1.6, learned from r²SCAN without spin), with D3(BJ) added. From 2 choices of reacting atoms it relaxed 112 poses with the bonds half made, tried to climb from 16 of them to saddles, and drove the bonds from 10 other starts, and found 18 paths, repeats included. The choices were of these sorts: AsH₂ goes to the Ga atom and H to the P atom; AsH₂ goes to the P atom and H to the Ga atom. 4 of the lowest paths were then tried in DFT. The record gives one that runs downhill from the gas if there is one, and otherwise the lowest, preferring those without side reactions. Each saddle has a negative curvature in DFT, and was followed down on both sides. A lower path, or another reaction altogether, may exist. Any barrier between the gas and the path's start wasn't searched for in DFT.", "zero_point_terms": "They are harmonic, from the vibrations of 10 atoms at and around the reacting bonds, with all the others held. Each is for r²SCAN+rVV10's own states, and needn't suit a method whose value is between others.", "warnings": "The optimiser's points go through the program's interface for dynamics, which can warn of a trajectory's energy whenever the search jumps to an unrelated structure. A real change of electronic state at a given structure shows against its single point, and is then listed as a doubt."}, "known_errors": ["This sort of step missed our check against measurements. Against 3 measured activation energies of hydrides' and HCl's sticking on Si(001) and Ge(001), with zero-point terms added and the lowest of our mechanisms for each, r²SCAN+rVV10 was off by 0.33 eV on average (98% of their mean size), and too low in each. On the same structures the error was 0.26 eV (77%) in HSE06-D3(BJ), 0.21 eV (62%) in rev-vdW-DF2, 0.19 eV (57%) in RPBE. An apparent activation energy of sticking is only a rough measure of the saddle's energy from the gas.", "In 94 random steps of this kind, a second search with two to four times the tries found a path more than 0.1 eV lower, or one with no barrier, in 6, where barriers averaged 1.0 eV. Six slower ones hadn't ended, and neither search can find a mechanism that wasn't among its routes.", "On our structures, mostly of non-metals, VASP's single points repeated 133 of r²SCAN+rVV10's barriers to 0.008 eV on average (1% of their mean size), and 159 reaction energies to 0.012 eV (1%). A finer k-mesh moved such values by under 0.01 eV on average (under 1%), and by 0.17 eV at most.", "Energies are electronic ones, extrapolated to no smearing, with no zero-point, thermal or entropy terms and no spin–orbit coupling. They hold for this slab and coverage, and the slab's size wasn't varied for this case."], "reacting_bonds": {"site_and_mechanism": "AsH₂ goes to the Ga atom and H to the P atom", "bonds_to_form": ["As125–Ga2", "H126–P3"], "bonds_to_break": ["As125–H126"]}, "outcome": "One saddle was found on the path.", "values": [{"quantity": "barrier", "definition": "The energy of the saddle less that of the path's start.", "eV": {"r²SCAN+rVV10": 0.81, "HSE06-D3(BJ)": 0.85, "rev-vdW-DF2": 0.8, "RPBE": 0.83, "ωB97M-V": 1.1}, "agreement": "The slab's 4 methods with dispersion span 0.30 eV, or 37% of r²SCAN+rVV10's value.", "zero_point_term_to_add_eV": {"r²SCAN+rVV10": -0.1}}, {"quantity": "saddle's energy from the gas", "definition": "The energy of the saddle less that of the reactants apart. It's negative where the saddle lies below the gas's level.", "eV": {"r²SCAN+rVV10": 0.25, "HSE06-D3(BJ)": 0.19, "rev-vdW-DF2": 0.37, "RPBE": 0.67, "ωB97M-V": 0.58}, "agreement": "The slab's 4 methods with dispersion agree on the sign, and span 0.39 eV, or 156% of r²SCAN+rVV10's value. RPBE, without dispersion, has the same sign as r²SCAN+rVV10.", "zero_point_term_to_add_eV": {"r²SCAN+rVV10": -0.04}}, {"quantity": "reverse barrier", "definition": "The energy of the saddle less that of the path's end.", "eV": {"r²SCAN+rVV10": 1.4, "HSE06-D3(BJ)": 1.44, "rev-vdW-DF2": 1.36, "RPBE": 1.39, "ωB97M-V": 1.7}, "agreement": "The slab's 4 methods with dispersion span 0.34 eV, or 24% of r²SCAN+rVV10's value.", "zero_point_term_to_add_eV": {"r²SCAN+rVV10": -0.09}}, {"quantity": "adsorption energy", "definition": "The energy of the path's start less that of the reactants apart. It's negative where the gas binds, before it reacts. Only places near the reacting sites were searched.", "eV": {"r²SCAN+rVV10": -0.56, "HSE06-D3(BJ)": -0.66, "rev-vdW-DF2": -0.43, "RPBE": -0.16, "ωB97M-V": -0.52}, "agreement": "The slab's 4 methods with dispersion agree on the sign, and span 0.23 eV, or 41% of r²SCAN+rVV10's value. RPBE, without dispersion, has the same sign as r²SCAN+rVV10.", "zero_point_term_to_add_eV": {"r²SCAN+rVV10": 0.06}}, {"quantity": "reaction energy", "definition": "The energy of the path's end less that of the reactants apart. It's negative where the step releases energy. The product is the minimum in which this path ends, and may not be the lowest.", "eV": {"r²SCAN+rVV10": -1.14, "HSE06-D3(BJ)": -1.25, "rev-vdW-DF2": -0.99, "RPBE": -0.72, "ωB97M-V": -1.12}, "agreement": "The slab's 4 methods with dispersion agree on the sign, and span 0.26 eV, or 23% of r²SCAN+rVV10's value. RPBE, without dispersion, has the same sign as r²SCAN+rVV10.", "zero_point_term_to_add_eV": {"r²SCAN+rVV10": 0.05}}], "rate_constants": {"about": "log₁₀ of rates in s⁻¹ over one saddle at one site, by harmonic transition-state theory. Each takes its method's energies, and r²SCAN+rVV10's quantum vibrations of the atoms that the zero-point terms cover, with those under 50 cm⁻¹ raised to that. The spread is that of the methods with dispersion. It isn't the whole error, since tunnelling, other paths, anharmonic motion and the other atoms' entropy are left out. None is given where a barrier is too low for the theory, or from a molecule that the method binds by under 3kT. They haven't been checked against measurements, and aren't rates of growth or etching.", "tables": [{"of": "From the gas over the saddle. It's for a free site and an ideal gas at 1 Torr, and holds while adsorbed molecules mostly desorb again. None is given where they would mostly fill the site.", "rates": [{"celsius": 400, "log10_per_second": {"r²SCAN+rVV10": 0.8, "HSE06-D3(BJ)": 1.2, "rev-vdW-DF2": -0.1, "RPBE": -2.4, "ωB97M-V": -1.7}, "spread_in_decades": 2.9}, {"celsius": 550, "log10_per_second": {"r²SCAN+rVV10": 1.2, "HSE06-D3(BJ)": 1.6, "rev-vdW-DF2": 0.5, "RPBE": -1.4, "ωB97M-V": -0.8}, "spread_in_decades": 2.4}, {"celsius": 700, "log10_per_second": {"r²SCAN+rVV10": 1.5, "HSE06-D3(BJ)": 1.8, "rev-vdW-DF2": 0.9, "RPBE": -0.6, "ωB97M-V": -0.2}, "spread_in_decades": 2.0}]}, {"of": "From the path's start over the saddle. The molecule can desorb instead, so this doesn't rank gases by how readily they react.", "rates": [{"celsius": 400, "log10_per_second": {"r²SCAN+rVV10": 7.1, "HSE06-D3(BJ)": 6.8, "rev-vdW-DF2": 7.2, "RPBE": null, "ωB97M-V": 4.9}, "spread_in_decades": 2.3}, {"celsius": 550, "log10_per_second": {"r²SCAN+rVV10": 8.1, "HSE06-D3(BJ)": 7.9, "rev-vdW-DF2": 8.2, "RPBE": null, "ωB97M-V": 6.4}, "spread_in_decades": 1.8}, {"celsius": 700, "log10_per_second": {"r²SCAN+rVV10": 8.9, "HSE06-D3(BJ)": 8.6, "rev-vdW-DF2": 8.9, "RPBE": null, "ωB97M-V": 7.3}, "spread_in_decades": 1.6}]}, {"of": "Backwards from the path's end over the saddle.", "rates": [{"celsius": 400, "log10_per_second": {"r²SCAN+rVV10": 3.1, "HSE06-D3(BJ)": 2.8, "rev-vdW-DF2": 3.4, "RPBE": 3.1, "ωB97M-V": 0.8}, "spread_in_decades": 2.6}, {"celsius": 550, "log10_per_second": {"r²SCAN+rVV10": 4.9, "HSE06-D3(BJ)": 4.7, "rev-vdW-DF2": 5.2, "RPBE": 5.0, "ωB97M-V": 3.1}, "spread_in_decades": 2.1}, {"celsius": 700, "log10_per_second": {"r²SCAN+rVV10": 6.2, "HSE06-D3(BJ)": 6.0, "rev-vdW-DF2": 6.4, "RPBE": 6.2, "ωB97M-V": 4.6}, "spread_in_decades": 1.8}]}]}, "states": {"about": "All of these are r²SCAN+rVV10's, unless a key names another method. An atom's number is its place in the cell, and a bonded neighbour is any atom within about 1.3 times the sum of the covalent radii, which at a saddle can be a mere contact. Energies count from the surface before the step, with any arriving gas far away. An imaginary wavenumber is from DFT's curvature along a direction that the optimiser's model gave, so its size is a lower limit. Stiff vibrations are the harmonic ones above 1300 cm⁻¹, of the atoms around the reacting bonds alone. A slab's gap and edges are those of the whole thin slab at its k-points, surface states and underside included, so they aren't the material's own. Those points omit Γ, so they can overstate even the slab's gap, and serve only to compare states. Where a molecule has no bound empty level, its LUMO is a state of its box. The dipole is the whole cell's, and is positive where its positive end is on top.", "in_order": [{"state": "the surface before the step", "is": "a minimum", "bonded_neighbours_Å": {"Ga2": "P3 2.37, Ga11 2.51, Ga10 2.51", "P3": "Ga2 2.37, Ga15 2.39, Ga14 2.39"}, "bader_charges_e": {"Ga2": 0.42, "P3": -0.79}, "gap_eV": {"r²SCAN+rVV10": 1.48, "HSE06-D3(BJ)": 1.94}, "band_edges_from_the_vacuum_eV": {"r²SCAN+rVV10": {"highest_filled": -4.89, "lowest_empty": -3.41}, "HSE06-D3(BJ)": {"highest_filled": -5.05, "lowest_empty": -3.11}}, "dipole_e_Å": -0.3}, {"state": "the arriving gas", "is": "a molecule of AsH₃", "lengths_Å": {"As125–H126": 1.52}, "stiff_vibrations_per_cm": [2189, 2204, 2204], "bonded_neighbours_Å": {"As125": "H128 1.52, H127 1.52, H126 1.52", "H126": "As125 1.52"}, "bader_charges_e": {"As125": 0.75, "H126": -0.25}, "homo_lumo_gap_eV": {"r²SCAN+rVV10": 6.79, "HSE06-D3(BJ)": 6.85}}, {"state": "the path's start", "is": "a minimum", "energy_eV": -0.56, "lengths_Å": {"As125–Ga2": 2.6, "H126–P3": 4.44, "As125–H126": 1.51}, "stiff_vibrations_per_cm": [2214, 2234, 2249], "bonded_neighbours_Å": {"Ga2": "P3 2.40, Ga11 2.51, Ga10 2.51, As125 2.60", "P3": "Ga15 2.39, Ga14 2.39, Ga2 2.40", "As125": "H127 1.50, H128 1.51, H126 1.51, Ga2 2.60", "H126": "As125 1.51"}, "bader_charges_e": {"Ga2": 0.43, "P3": -0.8, "As125": 0.74, "H126": -0.22, "sum over the atoms from the gas": 0.11}, "gap_eV": {"r²SCAN+rVV10": 1.49, "HSE06-D3(BJ)": 1.95}, "dipole_e_Å": 0.22}, {"state": "the saddle", "is": "a saddle", "energy_eV": 0.25, "lengths_Å": {"As125–Ga2": 2.52, "H126–P3": 1.84, "As125–H126": 1.73}, "angles_deg": {"H126–As125–Ga2": 78, "As125–H126–P3": 125}, "imaginary_wavenumber_per_cm": 916, "stiff_vibrations_per_cm": [2157, 2236], "bonded_neighbours_Å": {"Ga2": "P3 2.47, Ga11 2.50, Ga10 2.50, As125 2.52", "P3": "H126 1.84, Ga15 2.39, Ga14 2.40, Ga2 2.47", "As125": "H128 1.50, H127 1.51, H126 1.73, Ga2 2.52", "H126": "As125 1.73, P3 1.84"}, "bader_charges_e": {"Ga2": 0.43, "P3": -0.76, "As125": 0.35, "H126": 0.03, "sum over the atoms from the gas": -0.06}, "gap_eV": {"r²SCAN+rVV10": 1.46, "HSE06-D3(BJ)": 1.91}, "dipole_e_Å": -0.07}, {"state": "the path's end", "is": "a minimum", "energy_eV": -1.14, "lengths_Å": {"As125–Ga2": 2.44, "H126–P3": 1.42, "As125–H126": 3.79}, "stiff_vibrations_per_cm": [2157, 2171, 2395], "bonded_neighbours_Å": {"Ga2": "As125 2.44, P3 2.52, Ga11 2.52, Ga10 2.53", "P3": "H126 1.42, Ga15 2.43, Ga14 2.43, Ga2 2.52", "As125": "H127 1.52, H128 1.52, Ga2 2.44", "H126": "P3 1.42"}, "bader_charges_e": {"Ga2": 0.46, "P3": -0.08, "As125": 0.25, "H126": -0.5, "sum over the atoms from the gas": -0.75}, "gap_eV": {"r²SCAN+rVV10": 1.47, "HSE06-D3(BJ)": 1.93}, "dipole_e_Å": -0.46}]}, "structures": {"about": "Positions in Å of the reacting groups and the atoms that hold them, with the vacuum along +z. The slab is periodic in its plane, so two bonded atoms may be printed a cell apart. The minima and saddles are r²SCAN+rVV10's.", "the path's start": "Ga2 7.75 6.72 14.87; P3 7.75 9.10 15.13; Ga10 5.67 5.83 13.78; Ga11 9.83 5.85 13.77; Ga14 5.95 9.53 13.62; Ga15 9.55 9.51 13.61; As125 7.73 5.84 17.31; H126 6.66 6.20 18.30; H127 7.60 4.34 17.43; H128 8.90 6.00 18.25", "the saddle": "Ga2 7.75 6.58 14.99; P3 7.75 9.05 14.99; Ga10 5.69 5.82 13.80; Ga11 9.81 5.84 13.79; Ga14 5.86 9.54 13.60; Ga15 9.64 9.54 13.59; As125 7.73 7.07 17.46; H126 7.61 8.66 16.78; H127 6.92 6.41 18.55; H128 9.08 6.98 18.10", "the path's end": "Ga2 7.75 6.47 15.24; P3 7.75 8.95 14.86; Ga10 5.76 5.82 13.83; Ga11 9.74 5.84 13.82; Ga14 5.78 9.55 13.57; Ga15 9.72 9.53 13.56; As125 7.61 6.22 17.66; H126 7.76 9.66 16.09; H127 7.78 4.71 17.54; H128 9.11 6.41 17.86"}, "run_times": ["relaxations with the learned potential PET-MAD and D3(BJ) (124 atoms): 48 s on 8 vCPUs (Intel Xeon).", "search for the step's paths with the learned potential PET-MAD and D3(BJ) (128 atoms): 1,297 s on 16 vCPUs (AMD EPYC).", "r²SCAN+rVV10 relaxation in our DFT code, with the learned potential PET-MAD choosing the steps, 4 runs (124 to 128 atoms): 104 to 329 s each on 16 vCPUs (Intel Xeon, Intel Xeon 6975P-C).", "r²SCAN+rVV10 single point in our DFT code, with a search for lower electronic states, 7 runs (124 to 128 atoms): 154 to 285 s each on 16 vCPUs (AMD EPYC, Intel Xeon).", "r²SCAN+rVV10 relaxation of a molecule in our DFT code, with the learned potential PET-MAD choosing the steps (4 atoms): 14 s on 8 vCPUs (AMD EPYC).", "r²SCAN+rVV10 single point of a molecule in our DFT code, with a search for lower electronic states (4 atoms): 15 s on 8 vCPUs (AMD EPYC).", "r²SCAN+rVV10 search for saddles and their ends in our DFT code, with the learned potential PET-MAD choosing the steps (128 atoms): 1,882 s on 16 vCPUs (Intel Xeon).", "rev-vdW-DF2 single point of a molecule in our DFT code, with a search for lower electronic states (4 atoms): 11 s on 8 vCPUs (AMD EPYC).", "RPBE single point of a molecule in our DFT code, with a search for lower electronic states (4 atoms): 7 s on 8 vCPUs (AMD EPYC).", "HSE06-D3(BJ) single point of a molecule in our DFT code, with a search for lower electronic states (4 atoms): 12 s on 8 vCPUs (AMD EPYC).", "ωB97M-V single point of a molecule in our DFT code, with a search for lower electronic states (4 atoms): 36 s on 8 vCPUs (AMD EPYC).", "rev-vdW-DF2 single point in our DFT code, with a search for lower electronic states (124 atoms): 208 s on 16 vCPUs (Intel Xeon).", "RPBE single point in our DFT code, with a search for lower electronic states (124 atoms): 66 s on 16 vCPUs (AMD EPYC).", "HSE06-D3(BJ) single point in our DFT code, with a search for lower electronic states (124 atoms): 825 s on 16 vCPUs (AMD EPYC).", "a run of our DFT code that needed more memory, 2 runs (124 to 128 atoms): 1,163 to 2,321 s each on 16 vCPUs (AMD EPYC, Intel Xeon).", "ωB97M-V single point in our DFT code, with a search for lower electronic states (124 atoms): 1,599 s on 32 vCPUs (AMD EPYC).", "rev-vdW-DF2 single points on 3 structures in our DFT code, with a search for lower electronic states (128 atoms): 945 s on 16 vCPUs (Intel Xeon).", "RPBE single points on 3 structures in our DFT code, with a search for lower electronic states (128 atoms): 742 s on 16 vCPUs (Intel Xeon).", "HSE06-D3(BJ) single points on 3 structures in our DFT code, with a search for lower electronic states (128 atoms): 4,803 s on 16 vCPUs (Intel Xeon).", "ωB97M-V single points on 3 structures in our DFT code, with a search for lower electronic states (128 atoms): 9,049 s on 32 vCPUs (Intel Xeon).", "r²SCAN+rVV10 force constants by finite differences in our DFT code, 4 runs (124 to 128 atoms): 514 to 3,022 s each on 16 vCPUs (AMD EPYC, Intel Xeon).", "r²SCAN+rVV10 force constants by finite differences in our DFT code (4 atoms): 38 s on 8 vCPUs (AMD EPYC)."]}